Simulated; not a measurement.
{"formula": "La2Pd2Si3", "space_group": "Cmcm", "property": "orbital make-up of the electronic states", "method": {"name": "r²SCAN, with Löwdin's projections of the states", "program": "our DFT code", "known_error": "In our tests on 61 crystals, our DFT code and VASP agreed within 0.05 eV on a centre and 1 point on a share nine times in ten, but another choice of orbitals often changes a share by 10 to 60% of itself, and typically moves a centre by 0.1 eV, or by 0.3 for an early metal's d and 0.7 for a metal's p."}, "notes": ["Our DFT code projects the states on free atoms' orbitals, made orthogonal by Löwdin's method, and our own script averages over energy, so counts and shares are approximate.", "A shell's centre is the mean energy of the middle 80% of its filled states, over all its element's atoms, and its marks are the means around their 10% and 90% points. Its count includes its share of the bonds, so a formally empty shell has one too.", "Energies are from the Fermi level, and states are counted down to −12 eV, or −17 for La 5d and Si 3p. A shell may have gaps between its marks, so its centre is a mean and needn't be a level. Weight in a distant band can pull a mark far out, and the centre too.", "Densities of states are of both spins, and are converged to about 5%, except beside narrow peaks and in dips. Those at the Fermi level are averaged over about 0.1 eV, so beside a steep edge they take in its tail.", "The rest of the states lies in shells that aren't named, such as most elements' outer s, or in no orbital, as between the atoms. Most metals' empty p shells aren't projected on, so their neighbours' counts and shares take in part of that weight.", "The d shell of La is wide enough to take in part of the neighbours' states, so its weight in the filled states and at the Fermi level can be too high.", "The f shell of La is empty in the free atom, so its count is mixed in from other states, and its weight in the filled states and at the Fermi level depends much on the projection."], "structure": {"cell": {"a": 4.382, "b": 18.427, "c": 6.993}, "sites": [["La", "4c", 0, 0.0557, 0.25], ["La", "4c", 0, 0.8442, 0.25], ["Pd", "8f", 0, 0.3053, 0.5481], ["Si", "4c", 0, 0.2242, 0.25], ["Si", "8f", 0, 0.4417, 0.0744]], "relaxed_in": "r²SCAN", "starting_structure": "a calculated one from the Alexandria database"}, "values": {"filled_shells": {"La 5d": {"electrons_per_atom": 2.3, "centre_eV": -2.58, "lower_mark_eV": -7.5, "upper_mark_eV": -0.4}, "La 4f": {"electrons_per_atom": 0.2, "centre_eV": -1.96, "lower_mark_eV": -5.3, "upper_mark_eV": -0.3}, "Pd 4d": {"electrons_per_atom": 9.2, "centre_eV": -3.39, "lower_mark_eV": -4.8, "upper_mark_eV": -1.9}, "Si 3p": {"electrons_per_atom": 2.8, "centre_eV": -2.97, "lower_mark_eV": -6.6, "upper_mark_eV": -0.7}}, "states_at_the_fermi_level_per_eV_per_atom": 0.43, "mean_states_per_eV_per_atom_in_ranges_from_the_fermi_level": {"−1.5 to 0 eV": 0.53, "−0.3 to 0 eV": 0.43, "0 to 0.3 eV": 0.48, "0 to 1.5 eV": 0.39}, "shares_at_the_fermi_level_percent": {"La 5d": 37, "Si 3p": 32, "Pd 4d": 18, "La 4f": 4, "the rest": 9}, "states_at_the_fermi_level_per_eV_per_atom_of_its_element": {"La 5d": 0.56, "La 4f": 0.059, "Pd 4d": 0.27, "Si 3p": 0.32}}, "ground_state": {"method": "r²SCAN", "program": "our DFT code", "energy_above_hull_meV_per_atom": 98, "magnetic_order": "none"}, "notes_on_the_results": {"notes": ["Within 1.5 eV of the Fermi level the density of states, per eV and atom and averaged over about 0.1 eV, is highest (0.87) at −0.95 eV. It stays above half of that from −1.23 to −0.48 eV. Within 1.5 eV of the Fermi level it is lowest (0.21) at +0.70 eV."]}, "run_times": {"this_property": ["Our DFT code, r²SCAN single point with density of states (14 atoms, 320 k-points, 2,560-point k-mesh for the density of states): 96 s on 16 vCPUs (Intel Xeon)."]}}